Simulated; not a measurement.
{"material": "amorphous SiO₂/largely crystalline HfO₂ with an oxide layer of 75% B and 25% Pm", "family": "dipole layers between amorphous silica and largely crystalline hafnia", "design": {"dopant": "B", "codopant": "Pm", "share": 25}, "added_cations_1e14_per_cm2": {"B": 5.44, "Pm": 1.81}, "method": "Learned potentials made this structure. NEP89 quenched the two films, and PET-MAD relaxed them, and then, with every mass set to 25 u, melted the middle of the stack at 5000 K, held it at 3200 K for 4.5 ps, cooled it to 1400 K in 9 ps and then to 100 K, and relaxed it. r²SCAN in our DFT code at 500 eV (PAW, Γ point, dipole correction) then relaxed it for up to 12 steps, towards 0.12 eV/Å. Atoms tagged 0 stayed where the potentials put them, and those tagged 2 moved as one body. The undoped stacks' and crystalline oxides' values were calculated beforehand in our DFT code, with the same PAW files. A threshold shift is the vacuum step of a blank, which is the same stack with a layer of HfO₂, less this stack's. The learned potential is poor for open 4f shells, so it melted La in place of Pm, and only the DFT relaxation tells the two apart. There Pm is trivalent, with its 4f electrons held in the core, so their levels are left out of the gap.", "check_against_measurements": "This method missed its check: for six elements, differences between mean shifts were 0.32 V off, where 0.25 was allowed and predicting no change gives 0.44. That supports a large change's direction, and not its size. The other quantities are unchecked. No measured shift was compared for B. No measured shift was compared for Pm.", "limits": "There is no silicon channel, gate metal or fixed charge, and the layer was put at the interface by hand. The potentials have no explicit long-range electrostatics. PET-MAD's energies favour large dipoles more than r²SCAN's do, so it probably exaggerates differences between layers. The slab's free faces can set its gap. The melt's height is fixed by an assumed volume for each oxide, which the added thickness mostly repeats.", "note": "This is one small glass. Its step scatters from glass to glass by 0.6 to 1.2 V, depending on the layer, so only the mean of many is a prediction. A state's shares are as our DFT code divides it among the atoms, and another division would give other shares.", "caution": "Some of these results are doubtful; see the notes after them.", "zero_of_the_shifts": "The blank only adds HfO₂ to HfO₂, which should shift nothing, yet its vacuum step lies 0.26 ± 0.05 V from that of the stack with no layer, for an unknown cause. So the zero of these shifts is unsure by about that much, and those from the blank were mostly more negative than the measured ones.", "threshold_shift_of_all_cells_V": {"mean": -0.311, "standard_error": 0.077, "cells": 128, "mean_from_the_stack_with_no_layer": -0.047}, "r2SCAN": {"vacuum_step_hafnia_less_silica_eV": -0.791, "slab_gap_eV": 4.091, "highest_filled_state_shares": {"O": 0.95, "Si": 0.0, "Hf": 0.05, "B": 0.0, "Pm": 0.0}, "lowest_empty_state_shares": {"O": 0.39, "Si": 0.0, "Hf": 0.61, "B": 0.0, "Pm": 0.0}, "threshold_shift_V": -0.623, "largest_force_left_eV_per_angstrom": 0.032, "dopants": {"B": {"effective_coordination_number": 3.07, "oxygen_bond_angstrom": 1.383, "share_of_its_oxygens_on_Si": 0.44, "share_of_its_oxygens_on_Hf": 0.44}, "Pm": {"effective_coordination_number": 5.4, "oxygen_bond_angstrom": 2.353, "share_of_its_oxygens_on_Si": 0.5, "share_of_its_oxygens_on_Hf": 0.58}}, "Si_O_Si_bridges": 39, "oxygens_on_one_Si": 18, "O_O_bonds": 0}, "structure_from_the_learned_potentials": {"cell_angstrom": [10.5, 10.5, 29.0], "elements": "O O O O O Si Si O Si Si Si O Si Si O O O Si O Si Si O O Si Si Si O O O O O Si O O O O O O O O Si O O O Si O O O O O O O O Si O O O Si Si O Si Si Si O Si O Si O O O O O Hf O O O Hf O Hf O O O O O O O Hf O O O Hf Hf O O O O Hf O O O O O O Hf Hf O Hf O Hf O O Hf O O Hf Hf O O Hf O Hf O Hf O Hf O Hf O O Hf O Hf O O Hf O O O O O O O Hf Hf B B O O B O O B O O O B O O O O Pm B Pm O", "tags": "10101100000011110010110100110001001100111010000101011100101101001011011021122222121211221221222121211111111222211122211221121112221212122121121111111111111111111111", "positions_angstrom": [[9.565, 7.449, 10.501], [6.463, 9.793, 5.357], [8.26, 6.242, 12.436], [7.145, 3.904, 5.738], [4.626, 6.186, 11.773], [9.349, 0.809, 9.122], [5.062, 9.721, 6.195], [4.737, 3.018, 6.281], [2.286, 0.317, 6.275], [1.471, 7.931, 7.544], [6.609, 5.971, 8.631], [3.157, 4.156, 8.011], [4.366, 4.619, 15.765], [8.587, 6.168, 10.887], [1.21, 8.093, 9.112], [4.45, 5.896, 14.794], [5.326, 6.929, 8.256], [5.747, 4.28, 6.473], [2.421, 6.709, 16.942], [3.699, 2.698, 7.471], [0.181, 8.602, 10.247], [2.401, 5.566, 10.235], [3.79, 0.089, 5.639], [3.105, 6.03, 11.593], [8.681, 3.822, 6.306], [6.807, 9.943, 8.625], [9.923, 10.001, 9.896], [4.002, 9.309, 11.588], [4.597, 8.189, 6.086], [6.177, 4.528, 8.024], [0.676, 4.201, 8.65], [3.646, 1.687, 10.057], [8.748, 3.639, 7.926], [8.982, 10.395, 5.418], [6.51, 1.934, 13.919], [7.074, 6.145, 10.167], [1.889, 9.407, 6.987], [8.011, 6.479, 7.91], [9.766, 2.211, 9.848], [7.721, 0.738, 9.046], [2.18, 4.231, 9.303], [4.516, 2.015, 8.69], [3.506, 8.518, 14.763], [9.978, 0.842, 7.634], [9.97, 1.032, 6.019], [5.452, 10.163, 7.735], [8.366, 7.775, 5.595], [2.698, 3.022, 10.294], [2.732, 6.909, 7.292], [1.258, 8.903, 11.445], [0.962, 0.732, 5.411], [7.732, 0.048, 16.146], [2.563, 0.466, 10.237], [2.475, 10.008, 11.597], [9.45, 2.54, 5.659], [2.49, 1.681, 7.149], [6.261, 10.328, 12.672], [7.912, 9.303, 5.936], [5.359, 10.203, 11.314], [6.222, 9.487, 10.105], [9.066, 6.73, 6.65], [10.077, 7.745, 16.355], [4.341, 6.862, 6.946], [4.889, 5.607, 6.041], [6.994, 1.067, 17.111], [9.337, 5.275, 5.968], [9.713, 3.716, 9.223], [2.204, 0.251, 12.975], [0.046, 7.358, 6.98], [2.139, 6.253, 12.819], [9.285, 4.785, 10.351], [7.828, 9.237, 7.57], [9.521, 9.373, 22.102], [9.208, 5.903, 19.937], [7.83, 5.027, 17.617], [0.134, 0.623, 21.823], [6.852, 7.622, 23.194], [5.701, 2.373, 23.633], [4.261, 2.371, 22.113], [2.893, 9.364, 23.575], [9.484, 9.386, 19.929], [0.449, 5.873, 23.639], [5.022, 4.927, 17.22], [5.701, 5.876, 23.633], [7.224, 5.554, 15.219], [0.983, 2.169, 15.683], [6.853, 4.123, 23.199], [2.892, 5.867, 23.587], [3.124, 10.295, 16.966], [0.134, 4.121, 21.826], [9.518, 2.373, 22.105], [4.733, 7.709, 19.419], [2.856, 0.621, 21.628], [5.381, 4.121, 21.817], [2.892, 2.363, 23.592], [6.314, 8.085, 15.395], [9.52, 5.873, 22.102], [4.566, 1.999, 19.944], [0.449, 2.37, 23.643], [0.957, 7.867, 15.162], [9.49, 2.436, 20.016], [5.164, 0.277, 14.755], [9.542, 3.199, 14.737], [2.537, 6.846, 14.716], [8.847, 4.6, 15.965], [10.016, 6.138, 15.973], [4.814, 9.341, 16.052], [5.382, 7.619, 21.807], [4.264, 5.869, 22.112], [2.859, 7.609, 21.627], [8.14, 2.376, 23.571], [8.307, 7.693, 19.452], [7.775, 1.157, 18.564], [3.35, 2.657, 17.909], [1.601, 7.618, 23.212], [1.599, 4.118, 23.218], [8.109, 4.123, 21.614], [4.368, 9.786, 19.883], [6.682, 6.678, 16.912], [8.109, 0.627, 21.614], [6.85, 0.623, 23.196], [6.576, 6.74, 19.037], [3.284, 0.751, 18.71], [8.14, 9.373, 23.563], [4.717, 3.952, 19.076], [1.735, 4.782, 18.186], [9.826, 0.656, 19.097], [2.856, 4.11, 21.634], [0.45, 9.37, 23.64], [4.266, 9.369, 22.105], [6.75, 9.113, 19.77], [1.601, 0.619, 23.214], [9.903, 0.284, 17.204], [0.137, 7.623, 21.818], [8.478, 4.104, 19.311], [5.701, 9.373, 23.626], [8.141, 5.877, 23.566], [2.692, 8.017, 18.89], [8.111, 7.621, 21.611], [4.292, 5.758, 19.929], [6.569, 3.525, 19.321], [5.379, 0.623, 21.811], [1.269, 2.909, 17.517], [6.245, 0.452, 19.853], [9.166, 10.412, 15.996], [2.263, 5.37, 17.139], [0.576, 8.034, 17.689], [1.312, 1.294, 18.817], [1.866, 7.659, 17.943], [8.528, 7.659, 17.394], [4.99, 7.875, 17.483], [6.05, 2.545, 15.068], [6.73, 2.466, 16.291], [9.828, 3.486, 17.636], [4.917, 3.309, 15.015], [5.99, 0.665, 13.761], [4.862, 1.244, 11.047], [9.704, 0.822, 14.893], [9.551, 9.1, 15.573], [2.672, 4.616, 15.994], [1.462, 10.202, 15.023], [10.196, 2.089, 15.088], [6.343, 6.871, 13.402], [5.582, 0.448, 17.73]]}, "structure_after_r2SCAN": {"cell_angstrom": [10.5, 10.5, 29.0], "elements": "O O O O O Si Si O Si Si Si O Si Si O O O Si O Si Si O O Si Si Si O O O O O Si O O O O O O O O Si O O O Si O O O O O O O O Si O O O Si Si O Si Si Si O Si O Si O O O O O Hf O O O Hf O Hf O O O O O O O Hf O O O Hf Hf O O O O Hf O O O O O O Hf Hf O Hf O Hf O O Hf O O Hf Hf O O Hf O Hf O Hf O Hf O Hf O O Hf O Hf O O Hf O O O O O O O Hf Hf B B O O B O O B O O O B O O O O Pm B Pm O", "tags": "10101100000011110010110100110001001100111010000101011100101101001011011021122222121211221221222121211111111222211122211221121112221212122121121111111111111111111111", "positions_angstrom": [[9.538, 7.444, 10.478], [6.463, 9.793, 5.357], [8.294, 6.173, 12.428], [7.145, 3.904, 5.738], [4.591, 6.043, 11.744], [9.341, 0.806, 9.123], [5.062, 9.721, 6.195], [4.737, 3.018, 6.281], [2.286, 0.317, 6.275], [1.471, 7.931, 7.544], [6.609, 5.971, 8.631], [3.157, 4.156, 8.011], [4.196, 4.213, 15.633], [8.591, 6.155, 10.877], [1.2, 8.103, 9.106], [4.32, 5.511, 14.69], [5.326, 6.929, 8.256], [5.747, 4.28, 6.473], [2.277, 6.299, 16.821], [3.699, 2.698, 7.471], [0.155, 8.593, 10.237], [2.407, 5.575, 10.139], [3.79, 0.089, 5.639], [3.074, 5.907, 11.539], [8.681, 3.822, 6.306], [6.807, 9.943, 8.625], [9.905, 9.992, 9.878], [3.947, 9.217, 11.47], [4.597, 8.189, 6.086], [6.177, 4.528, 8.024], [0.676, 4.201, 8.65], [3.641, 1.655, 10.056], [8.748, 3.639, 7.926], [8.982, 10.395, 5.418], [6.453, 1.673, 13.814], [7.069, 6.126, 10.169], [1.889, 9.407, 6.987], [8.011, 6.479, 7.91], [9.769, 2.205, 9.842], [7.71, 0.741, 9.055], [2.176, 4.208, 9.284], [4.516, 2.015, 8.69], [3.383, 8.203, 14.582], [9.978, 0.842, 7.634], [9.97, 1.032, 6.019], [5.452, 10.163, 7.735], [8.366, 7.775, 5.595], [2.719, 3.019, 10.291], [2.732, 6.909, 7.292], [1.214, 8.881, 11.445], [0.962, 0.732, 5.411], [7.646, -0.286, 15.91], [2.517, 0.475, 10.263], [2.453, 9.961, 11.592], [9.45, 2.54, 5.659], [2.49, 1.681, 7.149], [6.263, 10.107, 12.557], [7.912, 9.303, 5.936], [5.326, 10.074, 11.239], [6.218, 9.393, 10.044], [9.066, 6.73, 6.65], [9.947, 7.348, 16.183], [4.341, 6.862, 6.946], [4.889, 5.607, 6.041], [6.872, 0.653, 16.924], [9.337, 5.275, 5.968], [9.716, 3.708, 9.218], [2.24, 0.122, 13.017], [0.046, 7.358, 6.98], [2.053, 6.0, 12.725], [9.283, 4.781, 10.327], [7.828, 9.237, 7.57], [9.327, 8.926, 21.888], [9.054, 5.462, 19.733], [7.731, 4.616, 17.407], [-0.061, 0.177, 21.609], [6.658, 7.176, 22.979], [5.507, 1.926, 23.418], [4.067, 1.925, 21.899], [2.699, 8.918, 23.361], [9.311, 8.952, 19.723], [0.254, 5.427, 23.424], [4.878, 4.517, 17.074], [5.507, 5.43, 23.418], [7.083, 5.07, 15.025], [0.914, 1.698, 15.528], [6.659, 3.677, 22.984], [2.697, 5.421, 23.372], [2.986, 9.91, 16.73], [-0.06, 3.675, 21.612], [9.324, 1.927, 21.891], [4.61, 7.291, 19.208], [2.662, 0.175, 21.413], [5.187, 3.675, 21.602], [2.698, 1.917, 23.377], [6.191, 7.667, 15.184], [9.325, 5.427, 21.887], [4.44, 1.555, 19.743], [0.255, 1.924, 23.428], [0.875, 7.542, 15.086], [9.346, 1.991, 19.804], [5.182, -0.054, 14.65], [9.49, 2.765, 14.585], [2.445, 6.53, 14.629], [8.759, 4.186, 15.767], [9.89, 5.749, 15.75], [4.733, 8.967, 15.862], [5.188, 7.173, 21.593], [4.07, 5.423, 21.898], [2.664, 7.163, 21.413], [7.946, 1.93, 23.356], [8.169, 7.25, 19.244], [7.653, 0.702, 18.375], [3.223, 2.234, 17.727], [1.407, 7.172, 22.998], [1.405, 3.672, 23.004], [7.915, 3.676, 21.399], [4.232, 9.368, 19.67], [6.542, 6.238, 16.715], [7.914, 0.181, 21.399], [6.656, 0.177, 22.982], [6.438, 6.303, 18.815], [3.151, 0.313, 18.51], [7.946, 8.927, 23.349], [4.588, 3.519, 18.919], [1.585, 4.365, 18.053], [9.701, 0.214, 18.895], [2.662, 3.664, 21.42], [0.256, 8.924, 23.425], [4.072, 8.923, 21.89], [6.587, 8.657, 19.569], [1.407, 0.173, 23.0], [9.805, -0.137, 16.999], [-0.057, 7.177, 21.604], [8.352, 3.669, 19.089], [5.507, 8.926, 23.412], [7.947, 5.43, 23.351], [2.552, 7.676, 18.705], [7.917, 7.174, 21.396], [4.155, 5.347, 19.722], [6.441, 3.105, 19.101], [5.185, 0.177, 21.597], [1.161, 2.486, 17.346], [6.116, 0.003, 19.668], [9.074, 10.002, 15.781], [2.107, 4.961, 17.01], [0.399, 7.582, 17.57], [1.189, 0.857, 18.626], [1.708, 7.256, 17.799], [8.377, 7.231, 17.19], [4.868, 7.476, 17.271], [5.916, 2.207, 14.966], [6.565, 2.09, 16.196], [9.718, 3.067, 17.429], [4.741, 2.901, 14.891], [5.991, 0.389, 13.663], [4.861, 1.138, 11.009], [9.678, 0.37, 14.667], [9.392, 8.673, 15.392], [2.514, 4.201, 15.862], [1.384, 9.834, 14.914], [10.144, 1.645, 14.9], [6.296, 6.394, 13.327], [5.475, -0.011, 17.528]]}, "notes_on_the_results": {"known_limit": "Where our DFT code holds a lanthanide's 4f shell in the core, it uses pslibrary's PAW files with an added f projector. That projector was set by agreement with VASP, so a repeat in VASP isn't wholly independent. "}, "run_times": ["melt and quench of 2 cells with the learned potential PET-MAD, 64 runs (164 atoms): 3,337 to 7,454 s each on 4 vCPUs (AMD EPYC).", "r²SCAN relaxation in our DFT code, 128 runs (164 atoms): 127 to 736 s each on 16 vCPUs (AMD EPYC, Intel Xeon).", "HSE06 single point in our DFT code, 4 runs (164 atoms): 388 to 731 s each on 16 vCPUs (AMD EPYC, Intel Xeon)."]}